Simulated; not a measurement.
{"formula": "PbTe", "space_group": "Fm-3m", "property": "point defect", "of": {"defect": "Te vacancy"}, "method": {"name": "DD-RSH-CAM supercell at one k-point, with the atoms held where r²SCAN+rVV10 left them after a search in PBEsol, and corrected for its size", "program": "VASP 6.6.1, with our DFT code for the band gap and the permittivities, our DFT code for the step to the valence-band top, and pydefect 0.10.1 for the correction", "known_error": "Seven anion vacancies' levels were 0.2 eV from measured ones on average. Any check of this hybrid's levels against measurement, here or in the notes, used r²SCAN's step from the supercell's highest filled level to the valence-band top. None was repeated with the hybrid's own step, which is used here. That step is calculated in our DFT code, and is taken to be the same in VASP."}, "notes": ["Charges from +2 to 0 were calculated, in a supercell of 54 atoms whose images lie 13.8 Å apart. There, at one mean-value k-point, away from Γ, VASP relaxed seven defect structures with PBEsol, and then, with r²SCAN+rVV10, the best at each charge that the defect held. A relaxation stops, often at its first step in the second functional, once it is predicted to gain under 4 meV more in the first or 8 meV in the second, and that gain is counted. One that runs out of steps may have up to 50 meV left. The size correction (after Kumagai and Oba) uses a static permittivity of over 200.", "The remaining notes are on the crystal's structure and ground state.", "The ground state's two gaps alone don't show whether spin–orbit coupling has inverted the bands.", "Without spin–orbit coupling, the gap in r²SCAN+rVV10 of a compound of Pb, Bi or Po can be far wider than the real one, as it is in PbTe and Bi₂Te₃.", "With spin–orbit coupling a gap in r²SCAN+rVV10 is usually too narrow, unless the bands are inverted, so it needn't be nearer the real one than the gap without."], "caution": "Some of these results are doubtful; see the notes after them.", "structure": {"cell": {"a": 6.491}, "sites": [["Pb", "4a", 0, 0, 0], ["Te", "4b", 0.5, 0.5, 0.5]], "relaxed_in": "r²SCAN+rVV10", "starting_structure": "a calculated one from the Materials Project"}, "values": {"host_band_gap_eV": 0.93, "stable_charges": [2, 0], "further_charges_may_be_stable": true, "transition_levels": [{"charges": "+2/0", "above_valence_band_eV": 0.6, "below_conduction_band_eV": 0.33}]}, "ground_state": {"method": "r²SCAN+rVV10", "program": "our DFT code", "energy_above_hull_meV_per_atom": 0, "magnetic_order": "none"}, "notes_on_the_results": {"notes": ["VASP then ran DD-RSH-CAM on three of the defect's structures and on the perfect cell, with the atoms held. Those are the states that were stable in r²SCAN or might become so, and the hybrid hasn't tested any other charge. The valence-band top is the perfect cell's highest level, moved by DD-RSH-CAM's own step from its k-point to the true top, and the gap of 0.9 eV is DD-RSH-CAM's by our DFT code. These values leave out spin–orbit coupling, which narrows the ground state's gap by 0.93 eV. The step from the perfect cell's highest filled level to the valence-band top is 0.34 eV, by two DD-RSH-CAM runs in our DFT code on r²SCAN+rVV10's structures: the perfect supercell at its one k-point, and the crystal's own cell on a k-mesh. Having only one k-point shifts that level, usually downwards through the exact exchange, and counting the step from it cancels that error. DD-RSH-CAM's share of exact exchange falls from 100% at short range to 4% at long range, which is the inverse of the crystal's electronic permittivity, and is half way between at 0.4 Å.", "As the Fermi level rises through the gap, the defect's charge goes from +2 to 0. (+2/0) lies 0.60 eV above the valence-band top and 0.33 eV below the conduction-band bottom. It takes more than one electron at once, but there the charge +1 lies 0.07 eV higher, so near that a negative U isn't shown. No negative state was found to be stable in the gap.", "Counting from the valence-band top, the study from r²SCAN+rVV10's energies, in HSE06's gap of 1.1 eV, has (+2/0) at 0.69 eV. That puts (+2/0) 0.46 eV below HSE06's conduction-band bottom.", "At a charge of +2, its 6 nearest Pb (at first 3.25 Å away) move about 0.2 Å outwards. At a charge of 0, its 6 nearest Pb (at first 3.25 Å away) move by up to 0.1 Å outwards and 0.7 Å inwards.", "No run was made at a negative charge, since the search stops where PBEsol shows no level of the defect's own for more electrons, so such a state isn't ruled out.", "The study in r²SCAN has these doubts, which the hybrid hasn't tested. With the Fermi level at the conduction-band bottom, Pb on Te's site and a distant vacancy of Pb together cost 1.3 eV less, so there this vacancy may turn into such a pair.", "The remaining notes are on the crystal's structure and ground state.", "The crystal's relaxation moved far from the starting structure.", "The crystal's relaxation began in space group Pnma with 8 atoms in the primitive cell, and ended within 0.03 Å of the higher symmetry of space group Fm-3m."]}, "run_times": {"this_property": ["Our DFT code, r²SCAN DFPT permittivity and Born charges with their ground state (2 atoms, 7×7×7 k-mesh, 11×11×11 k-mesh for the density and further k-points of its own for the field's response): 34 s on 4 vCPUs (AMD EPYC).", "Our DFT code, RPA@r²SCAN dielectric matrix at one q-point with its ground state (2 atoms, 2×2×2 k-mesh, 614 empty bands, 150 eV screening cutoff): 3 s on 4 vCPUs (AMD EPYC).", "Our DFT code, DD-RSH-CAM single point (2 atoms, 6×6×6 k-mesh): 8 s on 16 vCPUs (AMD EPYC).", "Our DFT code, DD-RSH-CAM's screened stand-in single point with band energies (2 atoms, 6×6×6 k-mesh, bands at 1 k-point): 15 s on 16 vCPUs (AMD EPYC).", "Our DFT code, r²SCAN single point, 2 runs (2 atoms): 3 s (8×8×8 k-mesh) and 6 s (5×5×5 k-mesh) on 4 vCPUs (Intel Xeon).", "Our DFT code, r²SCAN single point with band energies, 3 runs (2 atoms): from 3 s (5×5×5 k-mesh, bands at 47 k-points) to 6 s (5×5×5 k-mesh, bands at 13 k-points) on 4 vCPUs, summing to 13 s.", "Our DFT code, HSE06 single point with band energies (2 atoms, 6×6×6 k-mesh, bands at 1 k-point): 8 s on 16 vCPUs (AMD EPYC).", "Our DFT code, r²SCAN DFPT Γ-point phonons, permittivity and Born charges with their ground state (2 atoms, 7×7×7 k-mesh, 11×11×11 k-mesh for the density and further k-points of its own for the field's response): 46 s on 4 vCPUs (AMD EPYC).", "Our DFT code, r²SCAN DFPT Γ-point phonons with their ground state (2 atoms, 11×11×11 k-mesh): 12 s on 4 vCPUs (AMD EPYC).", "pydefect, finite-size charge corrections, 8 runs: 2 to 3 s each on 4 vCPUs (AMD EPYC), summing to 18 s.", "Our DFT code, DD-RSH-CAM single point of the perfect supercell for the step to the valence-band top (54 atoms, 1 k-point): 24 s on 16 vCPUs (Intel Xeon).", "Our DFT code, DD-RSH-CAM single point with band edges for the step to the valence-band top (2 atoms, 392 k-points): 7 s on 16 vCPUs (Intel Xeon).", "Its runs, timed or not, include those on the perfect crystal, and the semilocal search for the defect's structures."]}}